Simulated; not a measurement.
{"material": "amorphous SiO₂/largely crystalline HfO₂ with an oxide layer of Th, at 10.9×10¹⁴ cations/cm²", "family": "thinner and thicker dipole layers between amorphous silica and largely crystalline hafnia", "design": {"dopant": "Th", "codopant": null, "share": 50, "cations": 12}, "added_cations_1e14_per_cm2": {"Th": 10.88}, "method": "Learned potentials made this structure. NEP89 quenched the two films, and PET-MAD relaxed them, and then, with every mass set to 25 u, melted the middle of the stack at 5000 K, held it at 3200 K for 4.5 ps, cooled it to 1400 K in 9 ps and then to 100 K, and relaxed it. r²SCAN at 500 eV (PAW, Γ point, dipole correction) then relaxed it for up to 12 steps, towards 0.12 eV/Å. Atoms tagged 0 stayed where the potentials put them, and those tagged 2 moved as one body. The undoped stacks' and crystalline oxides' values were calculated beforehand in the DFT code, with the same PAW files. A threshold shift is the vacuum step of a blank, which is the same stack with a layer of HfO₂, less this stack's. The blank's layer has as many cations as this one. What HSE06 adds to the blank is taken from a blank with eight. No cell was tested for whether bonds still join the silica to the hafnia.", "check_against_measurements": "At this dose the method failed its check. With La, Al and Y, mean shifts from the blank were 0.37 V off, where predicting no shift gives 0.29, though the three came out in the measured order. From the stack with no layer, which wasn't the check's zero, they were 0.20 V off. The measured values were interpolated or scaled from other doses, and the other elements and quantities are unchecked at this one. No measured shift was compared for Th.", "limits": "There is no silicon channel, gate metal or fixed charge, and the layer was put at the interface by hand. The potentials have no explicit long-range electrostatics. PET-MAD's energies favour large dipoles more than r²SCAN's do, so it probably exaggerates differences between layers. The slab's free faces can set its gap. The melt's height is fixed by an assumed volume for each oxide, which the added thickness mostly repeats.", "note": "This is one small glass. Its step scatters from glass to glass by 0.6 to 1.2 V, depending on the layer, so only the mean of many is a prediction. A state's shares are as the DFT code divides it among the atoms, and another division would give other shares.", "zero_of_the_shifts": "The blank only adds HfO₂ to HfO₂, which should shift nothing, yet its vacuum step lies 0.41 ± 0.05 V from that of the stack with no layer, for an unknown cause. So the zero of these shifts is unsure by about that much, and those from the blank were mostly more negative than the measured ones.", "threshold_shift_of_all_cells_V": {"mean": -0.515, "standard_error": 0.069, "cells": 127, "mean_from_the_stack_with_no_layer": -0.105}, "r2SCAN": {"vacuum_step_hafnia_less_silica_eV": -1.376, "slab_gap_eV": 3.883, "highest_filled_state_shares": {"O": 0.93, "Si": 0.01, "Hf": 0.02, "Th": 0.05}, "lowest_empty_state_shares": {"O": 0.43, "Si": 0.0, "Hf": 0.5, "Th": 0.07}, "threshold_shift_V": -0.547, "largest_force_left_eV_per_angstrom": 0.256, "dopants": {"Th": {"effective_coordination_number": 6.11, "oxygen_bond_angstrom": 2.363, "share_of_its_oxygens_on_Si": 0.32, "share_of_its_oxygens_on_Hf": 0.62}}, "Si_O_Si_bridges": 41, "oxygens_on_one_Si": 14, "O_O_bonds": 0}, "structure_from_the_learned_potentials": {"cell_angstrom": [10.5, 10.5, 31.0], "elements": "O O O O O O Si O Si Si Si O O O O O Si Si Si O O O O O O Si Si Si O O O Si O O O O Si O O O O Si O O O O Si Si O O Si Si O O Si O O O O O Si Si Si Si O O O Si O O O Si O O Hf O O Hf Hf Hf O O O Hf O O O O Hf O O O Hf O O Hf O O O O Hf O Hf O O Hf O O O O O O Hf Hf Hf O Hf Hf O O O Hf Hf O Hf O O O Hf O Hf O O O O O O O O Hf Hf O O Hf O O O O Th O O O Th O Th O O Th Th O Th O O O O Th O O Th Th O O O O Th Th O O O Th", "tags": "010001100100101110101101100111011110100001101111011100001100000110101010222211121121122122122121222111221222211122111111122211121211212121222211111111111111111111111111111111111111", "positions_angstrom": [[2.609, 7.785, 8.041], [8.463, 2.294, 17.722], [5.663, 5.964, 8.258], [4.306, 8.141, 6.093], [8.296, 1.01, 5.93], [8.592, 8.707, 11.591], [8.931, 2.085, 10.718], [8.242, 5.737, 7.253], [5.286, 4.387, 8.192], [0.527, 5.533, 13.99], [10.488, 8.053, 6.207], [6.395, 3.799, 7.183], [3.56, 0.099, 12.622], [2.153, 3.563, 5.473], [5.375, 3.719, 9.689], [1.213, 9.698, 9.295], [2.031, 3.922, 11.784], [8.825, 5.439, 5.767], [1.271, 8.123, 8.895], [3.838, 4.085, 7.53], [5.032, 1.037, 9.965], [1.382, 5.747, 15.368], [0.274, 1.742, 5.763], [7.325, 2.164, 10.552], [7.838, 9.983, 16.674], [6.728, 1.001, 6.26], [0.624, 3.317, 6.007], [7.104, 10.092, 15.207], [7.781, 7.122, 9.481], [9.729, 0.638, 10.466], [6.477, 1.127, 7.888], [5.892, 0.078, 8.998], [3.216, 7.459, 12.111], [6.968, 9.682, 9.789], [5.129, 2.387, 12.07], [6.797, 8.0, 7.277], [0.623, 3.29, 9.144], [1.538, 8.068, 5.689], [9.853, 0.628, 7.957], [2.889, 5.972, 6.018], [6.051, 10.086, 5.836], [1.654, 7.565, 11.863], [1.283, 1.802, 9.218], [4.785, 4.361, 5.113], [7.829, 0.637, 14.181], [1.359, 4.178, 10.289], [3.72, 1.715, 12.635], [0.316, 0.508, 9.23], [9.567, 6.902, 5.469], [9.573, 3.151, 9.681], [2.337, 9.866, 13.441], [7.384, 8.288, 10.596], [9.976, 4.324, 5.437], [4.895, 9.647, 8.158], [7.15, 6.618, 8.07], [6.222, 2.207, 5.276], [1.31, 9.13, 12.32], [1.206, 7.341, 10.306], [7.487, 4.775, 5.004], [0.604, 3.731, 7.562], [3.409, 4.463, 5.996], [5.507, 8.925, 6.839], [6.265, 3.812, 5.562], [5.718, 2.373, 10.551], [3.66, 2.127, 14.202], [0.049, 7.833, 7.859], [9.223, 2.2, 12.286], [2.859, 7.511, 6.458], [0.715, 6.695, 12.854], [9.984, 9.557, 5.858], [5.632, 1.933, 17.718], [9.77, 0.587, 6.35], [8.91, 3.689, 23.982], [1.917, 8.94, 23.989], [7.16, 10.353, 24.467], [3.66, 1.294, 25.996], [6.161, 2.402, 21.66], [4.993, 2.152, 15.783], [1.758, 8.389, 21.983], [5.412, 2.441, 25.57], [0.437, 0.421, 16.879], [0.772, 3.147, 17.672], [3.666, 8.985, 25.947], [9.701, 8.969, 16.836], [7.938, 3.818, 20.097], [1.913, 6.218, 24.179], [7.163, 6.544, 25.991], [0.061, 4.969, 22.361], [7.162, 5.103, 24.466], [1.913, 3.69, 23.985], [7.659, 7.588, 21.661], [5.415, 3.687, 23.983], [3.661, 10.353, 24.471], [1.468, 1.232, 19.416], [8.912, 8.938, 23.985], [5.234, 0.59, 21.546], [0.163, 6.544, 25.994], [5.41, 0.966, 24.182], [7.162, 1.295, 25.992], [7.249, 0.138, 22.274], [10.058, 1.457, 18.432], [3.471, 10.481, 22.378], [8.911, 2.441, 25.567], [3.663, 3.736, 25.941], [2.008, 9.435, 20.329], [1.914, 7.689, 25.571], [1.912, 0.968, 24.181], [0.161, 1.296, 25.994], [3.664, 6.542, 25.992], [3.536, 3.306, 16.549], [10.457, 7.594, 21.693], [3.677, 4.823, 22.333], [0.162, 10.355, 24.47], [3.662, 5.103, 24.466], [1.799, 0.905, 21.382], [7.057, 5.07, 17.4], [5.426, 7.695, 22.009], [6.972, 3.363, 18.389], [3.48, 7.487, 22.133], [5.438, 9.191, 20.824], [0.398, 10.168, 22.319], [5.413, 7.69, 25.567], [1.912, 2.441, 25.569], [0.161, 8.986, 25.945], [5.445, 4.306, 21.489], [2.677, 5.863, 17.773], [10.091, 9.791, 18.831], [8.912, 0.965, 24.179], [1.826, 4.003, 21.768], [5.41, 8.938, 23.983], [1.879, 9.868, 18.263], [9.32, 6.166, 19.673], [5.413, 6.215, 24.177], [7.315, 4.907, 22.37], [7.16, 8.986, 25.942], [8.819, 7.183, 17.072], [7.162, 3.737, 25.944], [5.875, 7.66, 17.19], [0.159, 3.737, 25.941], [0.162, 5.105, 24.467], [8.913, 7.69, 25.57], [8.913, 6.217, 24.18], [4.556, 0.825, 19.718], [9.051, 6.105, 21.621], [5.608, 0.141, 15.659], [10.02, 2.611, 15.134], [1.056, 4.192, 13.105], [9.459, 5.343, 14.403], [4.995, 6.154, 12.47], [6.14, 7.677, 11.403], [1.655, 4.516, 19.872], [9.07, 1.169, 20.263], [1.551, 2.11, 15.602], [3.623, 8.89, 17.913], [8.32, 3.295, 14.068], [6.922, 5.263, 13.453], [5.177, 3.858, 19.545], [3.307, 2.747, 18.742], [9.574, 10.073, 13.028], [9.844, 9.002, 14.859], [5.599, 9.977, 18.062], [3.372, 4.764, 11.921], [4.88, 6.514, 14.75], [6.503, 3.222, 15.336], [2.448, 2.346, 11.852], [0.665, 5.467, 17.959], [1.106, 8.175, 17.299], [7.453, 9.01, 19.196], [7.153, 6.815, 18.892], [8.905, 9.454, 20.955], [2.807, 8.915, 14.638], [7.062, 8.61, 14.545], [0.509, 2.394, 21.841], [2.989, 0.858, 17.254], [3.296, 7.316, 16.176], [7.154, 6.531, 15.339], [5.637, 6.216, 20.686], [3.118, 2.468, 21.256], [1.255, 0.5, 13.919], [8.476, 2.549, 21.876]]}, "structure_after_r2SCAN": {"cell_angstrom": [10.5, 10.5, 31.0], "elements": "O O O O O O Si O Si Si Si O O O O O Si Si Si O O O O O O Si Si Si O O O Si O O O O Si O O O O Si O O O O Si Si O O Si Si O O Si O O O O O Si Si Si Si O O O Si O O O Si O O Hf O O Hf Hf Hf O O O Hf O O O O Hf O O O Hf O O Hf O O O O Hf O Hf O O Hf O O O O O O Hf Hf Hf O Hf Hf O O O Hf Hf O Hf O O O Hf O Hf O O O O O O O O Hf Hf O O Hf O O O O Th O O O Th O Th O O Th Th O Th O O O O Th O O Th Th O O O O Th Th O O O Th", "tags": "010001100100101110101101100111011110100001101111011100001100000110101010222211121121122122122121222111221222211122111111122211121211212121222211111111111111111111111111111111111111", "positions_angstrom": [[2.609, 7.785, 8.041], [8.297, 2.606, 17.527], [5.663, 5.964, 8.258], [4.306, 8.141, 6.093], [8.296, 1.01, 5.93], [8.657, 8.751, 11.547], [8.909, 2.165, 10.683], [8.242, 5.737, 7.253], [5.286, 4.387, 8.192], [0.336, 5.714, 13.839], [10.488, 8.053, 6.207], [6.395, 3.799, 7.183], [3.435, 0.383, 12.56], [2.153, 3.563, 5.473], [5.366, 3.726, 9.667], [1.238, 9.769, 9.224], [1.912, 4.171, 11.652], [8.825, 5.439, 5.767], [1.271, 8.177, 8.884], [3.838, 4.085, 7.53], [5.046, 1.03, 9.975], [1.028, 5.607, 15.3], [0.274, 1.742, 5.763], [7.298, 2.201, 10.581], [7.808, 10.419, 16.489], [6.728, 1.001, 6.26], [0.624, 3.317, 6.007], [6.998, 10.516, 15.067], [7.806, 7.132, 9.465], [9.689, 0.704, 10.445], [6.477, 1.127, 7.888], [5.902, 0.077, 8.995], [3.193, 7.845, 12.072], [7.039, 9.719, 9.728], [5.072, 2.542, 12.015], [6.797, 8.0, 7.277], [0.559, 3.35, 9.127], [1.538, 8.068, 5.689], [9.853, 0.628, 7.957], [2.889, 5.972, 6.018], [6.051, 10.086, 5.836], [1.624, 7.857, 11.867], [1.236, 1.875, 9.264], [4.785, 4.361, 5.113], [7.672, 1.081, 14.032], [1.234, 4.376, 10.172], [3.604, 1.985, 12.531], [0.307, 0.558, 9.235], [9.567, 6.902, 5.469], [9.494, 3.206, 9.6], [2.179, 10.233, 13.403], [7.452, 8.339, 10.555], [9.976, 4.324, 5.437], [4.895, 9.647, 8.158], [7.15, 6.618, 8.07], [6.222, 2.207, 5.276], [1.195, 9.411, 12.292], [1.18, 7.484, 10.335], [7.487, 4.775, 5.004], [0.604, 3.731, 7.562], [3.409, 4.463, 5.996], [5.507, 8.925, 6.839], [6.265, 3.812, 5.562], [5.697, 2.392, 10.528], [3.51, 2.52, 14.046], [0.049, 7.833, 7.859], [9.241, 2.355, 12.227], [2.859, 7.511, 6.458], [0.775, 6.962, 12.904], [9.984, 9.557, 5.858], [5.498, 2.395, 17.593], [9.77, 0.587, 6.35], [9.043, 4.475, 23.715], [2.05, 9.726, 23.722], [7.293, 11.14, 24.2], [3.793, 2.08, 25.729], [6.22, 3.206, 21.35], [4.729, 2.427, 15.7], [1.912, 9.183, 21.729], [5.545, 3.227, 25.303], [0.376, 1.013, 16.663], [0.672, 3.771, 17.459], [3.798, 9.772, 25.68], [9.715, 9.53, 16.781], [7.797, 4.5, 19.568], [2.046, 7.004, 23.912], [7.296, 7.331, 25.725], [0.217, 5.778, 22.121], [7.295, 5.89, 24.199], [2.046, 4.477, 23.718], [7.753, 8.373, 21.64], [5.548, 4.473, 23.716], [3.794, 11.139, 24.204], [1.531, 1.941, 19.144], [9.045, 9.724, 23.719], [5.285, 1.409, 21.326], [0.296, 7.331, 25.727], [5.544, 1.753, 23.915], [7.295, 2.082, 25.725], [7.386, 0.994, 22.038], [10.064, 2.132, 18.184], [3.553, 11.217, 22.135], [9.044, 3.228, 25.3], [3.796, 4.522, 25.674], [2.116, 10.186, 20.074], [2.047, 8.476, 25.305], [2.045, 1.754, 23.914], [0.294, 2.082, 25.727], [3.797, 7.329, 25.725], [3.5, 3.908, 16.292], [10.578, 8.427, 21.462], [3.81, 5.602, 22.041], [0.295, 11.141, 24.203], [3.795, 5.89, 24.199], [1.887, 1.678, 21.098], [7.168, 5.627, 16.885], [5.592, 8.485, 21.76], [6.872, 3.88, 17.841], [3.639, 8.294, 21.875], [5.702, 10.022, 20.595], [0.522, 10.957, 22.069], [5.546, 8.476, 25.301], [2.045, 3.227, 25.303], [0.294, 9.772, 25.678], [5.514, 5.087, 21.072], [2.761, 6.441, 17.395], [10.155, 10.478, 18.698], [9.045, 1.751, 23.912], [1.936, 4.77, 21.493], [5.543, 9.725, 23.716], [1.918, 10.569, 18.027], [9.403, 6.778, 19.589], [5.546, 7.002, 23.91], [7.462, 5.636, 22.038], [7.293, 9.773, 25.675], [9.023, 7.608, 16.904], [7.295, 4.524, 25.677], [5.906, 8.226, 17.118], [0.292, 4.524, 25.674], [0.295, 5.892, 24.2], [9.046, 8.476, 25.304], [9.046, 7.003, 23.913], [4.501, 1.503, 19.574], [9.197, 6.951, 21.524], [5.492, 0.434, 15.575], [9.758, 3.13, 15.009], [0.87, 4.388, 12.936], [9.222, 5.729, 14.032], [4.861, 6.437, 12.432], [6.167, 7.798, 11.341], [1.773, 5.199, 19.582], [9.163, 1.918, 20.061], [1.349, 2.804, 15.318], [3.731, 9.637, 17.802], [8.029, 3.536, 13.871], [6.734, 5.447, 13.343], [5.174, 4.648, 19.133], [3.269, 3.51, 18.465], [9.446, 10.333, 12.966], [9.865, 9.373, 14.821], [5.775, 10.508, 18.092], [3.197, 5.073, 11.835], [5.042, 7.048, 14.629], [6.398, 3.396, 15.376], [2.387, 2.615, 11.681], [0.694, 6.188, 17.644], [1.144, 8.764, 17.246], [7.681, 9.408, 18.978], [7.339, 7.191, 18.61], [8.975, 10.206, 20.767], [2.685, 9.322, 14.608], [7.118, 9.109, 14.271], [0.605, 3.189, 21.554], [2.936, 1.532, 16.876], [3.683, 8.027, 16.172], [7.356, 6.985, 14.991], [5.764, 7.021, 20.414], [3.214, 3.23, 21.023], [1.11, 0.905, 13.793], [8.521, 3.393, 21.518]]}, "run_times": ["melt and quench of 2 cells with the learned potential PET-MAD, 64 runs (180 atoms): 2,198 to 5,347 s each on 4 vCPUs (AMD EPYC, Intel Xeon).", "r²SCAN relaxation, 127 runs (180 atoms): 214 to 1,680 s each on 16 vCPUs (AMD EPYC, Intel Xeon).", "HSE06 single point, 4 runs (180 atoms): 546 to 1,137 s each on 16 vCPUs (AMD EPYC, Intel Xeon)."]}